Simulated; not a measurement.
{"formula": "BaNbO3", "space_group": "P6_3/mmc", "property": "Seebeck coefficient against doping and temperature", "of": {"carriers": "holes"}, "method": {"name": "Boltzmann equation at a constant relaxation time, on HSE06's bands with spin–orbit coupling, as our own script fitted them to its levels and r²SCAN's", "program": "The DFT code and BoltzTraP2 26.3.1", "known_error": "In our tests on five undoped semimetals at 300 K, it had the wrong sign in two, and missed the measured coefficients by 8 to 79 μV/K, while it gave another, Fe₂VAl, a false gap of about 1 eV. In later tests with the DFT code on ScAs and WSi₂, whose bands overlap by over 1 eV, it had the right signs, and missed their small coefficients by up to 7 μV/K. In our tests on 16 doped crystals with gaps under 1 eV in r²SCAN, it missed 66 measured coefficients by 20 μV/K in the median, and nine in ten by under 70. Our checks add no k-points between the lines that a note describes, so a value can occasionally be off by several times what they show, above all where many bands cross near an edge, as in a supercell."}, "notes": ["Each mass is that of one parabolic band with as many holes and the same conductivity or Seebeck coefficient. Those are of the holes alone, and count the undoped crystal's own among them.", "The values without an axis are for grains of all orientations side by side.", "While one sign of carrier conducts, the coefficient depends on how the relaxation time changes with energy, and not on its length. The second set of values has scattering in proportion to the density of states, which in doped crystals missed measurements by more, nearly always falling short, and sometimes had the wrong sign.", "The highest power factor is sought among the dopings of 10¹⁷ to 10²¹ per cm³ that give the coefficient the carriers' own sign, and leave the Fermi level within 0.5 eV of the gap.", "Doping only moves the Fermi level in the static crystal's bands, which is crude at 10²¹ per cm³. Phonon drag and polarons are left out, and whether the crystal can be so doped or so heated isn't calculated."], "caution": "Some of these results are doubtful; see the notes after them.", "values": {"net_doping_per_cm3": [1e+18, 1e+19, 1e+20, 1e+21], "seebeck_coefficient_microvolt_per_K": {"300 K": [551, 354, 166, 43], "600 K": [632, 436, 242, 79], "900 K": [310, 468, 287, 106]}, "seebeck_coefficient_with_scattering_by_density_of_states_microvolt_per_K": {"300 K": [513, 316, 132, 14], "600 K": [588, 393, 199, 42], "900 K": [302, 426, 242, 71]}, "seebeck_coefficient_by_axis_microvolt_per_K": {"a": {"300 K": [566, 369, 180, 40], "600 K": [632, 446, 250, 64], "900 K": [-279, 397, 280, 82]}, "c": {"300 K": [550, 352, 164, 43], "600 K": [632, 435, 241, 81], "900 K": [554, 480, 288, 110]}}, "conductivity_over_relaxation_time_1e18_per_ohm_m_s": {"300 K": [0.04, 0.4, 3.9, 31], "600 K": [0.037, 0.36, 3.6, 29], "900 K": [0.078, 0.33, 3.2, 27]}, "conductivity_over_relaxation_time_by_axis_1e18_per_ohm_m_s": {"a": {"300 K": [0.0068, 0.068, 0.7, 6.8], "600 K": [0.0069, 0.069, 0.69, 5.9], "900 K": [0.034, 0.068, 0.62, 5.0]}, "c": {"300 K": [0.11, 1.1, 10, 80], "600 K": [0.096, 0.95, 9.3, 76], "900 K": [0.16, 0.87, 8.4, 70]}}, "undoped_seebeck_coefficient_microvolt_per_K": {"600 K": 187, "900 K": 111}, "undoped_seebeck_coefficient_with_scattering_by_density_of_states_microvolt_per_K": {"600 K": 139, "900 K": 128}, "undoped_seebeck_coefficient_by_axis_microvolt_per_K": {"a": {"600 K": -572, "900 K": -448}, "c": {"600 K": 688, "900 K": 506}}, "undoped_conductivity_over_relaxation_time_1e18_per_ohm_m_s": {"600 K": 0.0025, "900 K": 0.067}, "undoped_conductivity_over_relaxation_time_by_axis_1e18_per_ohm_m_s": {"a": {"600 K": 0.0015, "900 K": 0.042}, "c": {"600 K": 0.0044, "900 K": 0.12}}, "undoped_carriers_of_each_sign_per_cm3": {"600 K": 4.1e+16, "900 K": 1.2e+18}, "fermi_level_below_the_valence_band_top_eV": {"300 K": [-0.1, -0.04, 0.03, 0.21], "600 K": [-0.26, -0.14, -0.01, 0.2], "900 K": [-0.39, -0.26, -0.07, 0.18]}, "conductivity_mass_in_electron_masses": {"300 K": [0.7, 0.7, 0.72, 0.9], "600 K": [0.77, 0.77, 0.79, 0.97], "900 K": [0.86, 0.86, 0.88, 1.1]}, "seebeck_mass_in_electron_masses": {"300 K": [1.6, 1.6, 1.5, 1.4], "600 K": [1.5, 1.5, 1.5, 1.4], "900 K": [1.4, 1.4, 1.4, 1.3]}, "highest_power_factor_over_relaxation_time_1e10_W_per_m_K2_s": {"300 K": 11, "600 K": 25, "900 K": 37}, "doping_at_that_power_factor_per_cm3": {"300 K": 1e+20, "600 K": 3e+20, "900 K": 4e+20}, "seebeck_coefficient_at_that_power_factor_microvolt_per_K": {"300 K": 149, "600 K": 158, "900 K": 168}, "gap_of_these_bands_eV": 0.84}, "structure": {"cell": {"a": 5.976, "c": 9.415}, "sites": [["Ba", "2a", 0, 0, 0], ["Ba", "2c", "1/3", "2/3", 0.25], ["Nb", "4f", "1/3", "2/3", 0.6188], ["O", "6g", 0.5, 0, 0], ["O", "6h", 0.8264, 0.6528, 0.25]], "relaxed_in": "r²SCAN", "starting_structure": "a calculated one from the Open Quantum Materials Database"}, "ground_state": {"method": "r²SCAN", "program": "dft", "energy_above_hull_meV_per_atom": 79, "magnetic_order": "none"}, "notes_on_the_results": {"notes": ["The bands are r²SCAN's, corrected by a fit to HSE06's own levels at 36 k-points. Near the edges the fit misses a point that is left out of it by about 2 meV, on average.", "The bands have a gap of 0.84 eV, against a gap of 0.07 eV in r²SCAN with spin–orbit coupling. HSE06 was made self-consistent on a thin k-mesh, which can widen a narrow gap by about 0.05 eV.", "Within 0.3 eV of their top, the valence bands have maxima at Γ (one valley).", "The sums count the calculated bands' states within 1.2 eV of the band edges, with BoltzTraP2's limit on the Fermi function's argument (fd._FD_XMAX) set to 60. For the second set, our script finds the mean squared velocity at each energy in bins of 0.005 meV, on up to eight randomly shifted k-meshes.", "BoltzTraP2 interpolated the bands from 387 k-points that symmetry leaves distinct, and misses further points near the edges by about 2 meV. The crystal's lattice planes lie up to 9.4 Å apart, so each k-point near a band edge was put on a line of 16 across the zone, at right angles to those planes. As a check, the sums were repeated with lines of half as many, and with a Fourier series that is smoother from one line to the next, each time with other random shifts. That changes the given tables of Seebeck coefficients and conductivities by 4% or less, with a coefficient's size taken as at least 86 μV/K and at most 500.", "The undoped crystal's own electrons and holes change the coefficient by 10 μV/K or more up to 10¹⁹ per cm³ at 900 K, and the second set's often at heavier doping and lower temperature too. Those values hang on the gap, and on giving electrons and holes the same relaxation time.", "The undoped values hang on the gap, and the coefficient above all on the assumption that electrons and holes have the same relaxation time. At 600 K they hold only for a perfect crystal, since a real one's defects can outnumber so few carriers. At 300 K so few carriers cross the gap that they aren't given.", "The remaining notes are on the crystal's structure and ground state.", "The crystal lies 79 meV per atom above another structure of this formula, one from the Materials Project in space group Pm-3m.", "In r²SCAN, a gap as narrow as this crystal's is often half the real one, or less."]}, "run_times": {"this_property": ["r²SCAN+SOC single point with band energies, 5 runs (20 atoms, 75 k-points): from 6 s (bands at 6 k-points) to 71 s (bands at 56 k-points) on 16 vCPUs, summing to 2.6 min.", "Gaussian-process model of a hybrid's correction to the bands, 3 runs: 1 s each on 4 vCPUs (Intel Xeon), summing to 3 s.", "HSE06+SOC single point with band energies, 3 runs (20 atoms, 18 k-points, light settings): from 58 s (bands at 9 k-points) to 73 s (bands at 12 k-points) on 32 vCPUs (AMD EPYC), summing to 3.2 min.", "r²SCAN+SOC single point with band energies, 3 runs (20 atoms, 75 k-points): from 71 s to 1.8 min (both of those: bands at 88 k-points) on 16 vCPUs (Intel Xeon), summing to 4.5 min.", "BoltzTraP2, band interpolation and Boltzmann transport, 3 runs (20 atoms, 6 bands): from 9 s to 9 s (both of those: 387 irreducible k-points) on 4 vCPUs (AMD EPYC), summing to 27 s.", "BoltzTraP2, band interpolation and search for valleys (20 atoms, 6 bands, 130 irreducible k-points): 2 s on 4 vCPUs (AMD EPYC).", "Together these used 3.6 vCPU-hours."]}}